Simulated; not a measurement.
{"material": "amorphous MgSiO₃ on monolayer MoS₂", "family": "amorphous insulators on monolayer channels", "design": {"channel": "MoS2", "host": "Si", "guest": "Mg", "share": 0.5, "nitrogen": 0}, "what": "band alignment of amorphous MgSiO₃ and monolayer MoS₂, as the mean of 16 stacks", "method": "A stack is periodic, with one perfect trigonal prismatic sheet of 12 formula units between the two faces of a film of the insulator. The film was melted and quenched alone by the learned potential PET-MAD, with every mass set to 25 u, and four hydrogens on each face, which extra anions balance (two H₂O in an oxide). Restraints kept it within 21 Å, the anions apart, and each hydrogen on an anion near its face. That potential, with D3's dispersion, laid the sheet on the film and set the stack's height. Then r²SCAN+rVV10 relaxed its atoms for up to about eight steps at Γ, and r²SCAN at one other k-point lined up the sheet and the film's middle by the potentials at their atoms. The insulator's edges are medians over 6 cells of the glass alone, which PET-MAD quenched and r²SCAN relaxed. They are from PBE0 with 1/ε∞ of exact exchange, in one snapshot of PET-MAD's zero-point and 300 K vibrations. The sheet is cut from the 2H crystal, as r²SCAN+rVV10 relaxes that. Its edges are the free sheet's in HSE06, each moved as spin–orbit coupling moves r²SCAN's. The code is our DFT code, but for the crystal, the spin–orbit shifts and the glass's ε∞, which are VASP's. The optical permittivity is from r²SCAN in VASP.", "check_against_measurements": {"summary": "This method failed its check, against 20 barriers for holes by photoemission on MoS₂ and WS₂ of one or more layers. A change of insulator was 1.31 eV off (root mean square), where 0.5 was allowed and predicting no change gives 1.28. The values were 1.0 eV off, and the worst, one each of TiO₂ and ZnO, 2.5 eV. Three changes of channel on silica were 0.95 eV off, against 0.57. Six conduction edges by internal photoemission were from 0.4 eV too low to 1.4 eV too high. These figures are from before hydrogen was tethered to the anions in the melt. The channel's gap, which the barrier for electrons subtracts, is unchecked, as are the density, the permittivity and the bonds.", "properties": {}}, "caveats": ["The barriers rest on the dipoles of the film's faces, which the potential and the assumed amount of hydrogen set, and the standard errors leave that out. The potential feels no long-range field, and nothing keeps a film unpolarised. So a stack's barriers are for the film's middle, between faces whose own can differ by 2 eV. An insulator that is grown on a sheet may meet it quite differently, and its screening of the sheet's gap isn't included.", "A stack has a gap if r²SCAN gives it over 0.3 eV at its one k-point. The others are averaged in, and the mean is unsound if they are the majority.", "By our own rule, a cell is partly crystallised if its cations' strongest Bragg peak is over half a perfect crystal's. Glassy ones have 0.15 to 0.4 of it, and some lie between.", "The hybrid's gaps of these glasses can miss those of real films by about 2 eV either way. Silica's is 9.9 eV against a measured 8.9 (Afanas'ev and Stesmans, 2000).", "The quick quench leaves defects in some films, such as molecules of water, or silicon with under four anions."], "against_photoemission": "This very pair wasn't compared. In the check's SiO₂ on monolayer MoS₂, the insulator's conduction edge over the channel's valence edge is 1.41 eV above one group's measured value. In the check's SiO₂ on multilayer MoS₂, the insulator's conduction edge over the channel's valence edge is 0.97 eV above one group's measured value. This design may miss by another amount.", "percent_of_stacks_with_a_gap": 100.0, "channel_gap_ev": 2.088, "values": {"electron_barrier_ev": 2.913, "hole_barrier_ev": 2.859, "insulator_gap_ev": 7.86, "density_g_cm3": 2.592, "optical_permittivity": 2.401}, "standard_errors_of_sampling": {"electron_barrier_ev": 0.112, "hole_barrier_ev": 0.122, "insulator_gap_ev": 0.071, "density_g_cm3": 0.024, "optical_permittivity": 0.014}, "standard_deviation_between_stacks_ev": 0.414, "with_the_glass_edges_from": {"r2scan": {"electron_barrier_ev": 1.901, "hole_barrier_ev": 0.6}, "hse06": {"electron_barrier_ev": 2.161, "hole_barrier_ev": 1.442}, "dielectric_dependent_pbe0_at_rest": {"electron_barrier_ev": 3.023, "hole_barrier_ev": 2.985}}, "partly_crystallised_but_counted_with_the_rest": {"stacks": "0 of 16", "cells_of_the_glass": "0 of 6"}, "estimate_for_four_sheets": {"how": "No such stack was calculated. Four free sheets' edges are placed by the potentials at their outermost sheet's atoms, in the monolayer's line-up. They are from a 6×6 k-mesh, which can widen the gap by about 0.1 eV.", "electron_barrier_ev": 2.921, "hole_barrier_ev": 3.399, "channel_gap_ev": 1.541}, "definitions": "The barrier for holes is the channel's valence edge less the insulator's, and that for electrons is the insulator's conduction edge less the channel's. By our own rule, the glass's valence edge passes over one filled level for every 20 anions, which in oxides usually puts it 0.2 to 0.7 eV under the highest, and with nitrogen can put it further. Its conduction edge passes over up to as many empty levels that are spread over fewer than ten atoms.", "run_times": ["r²SCAN and HSE06 on the channel in our DFT code, 2 runs (3 to 12 atoms): 8 to 30 s each on 16 vCPUs (AMD EPYC, Intel Xeon).", "melt, quench and vibrations of the glass with PET-MAD, 6 runs (120 atoms): 3,242 to 4,259 s each on 4 vCPUs (AMD EPYC).", "r²SCAN relaxation of the glass in our DFT code, 6 runs (120 atoms): 161 to 710 s each on 16 vCPUs (Intel Xeon).", "levels of the glass in our DFT code, once with HSE06 and twice with dielectric-dependent PBE0, 6 runs (120 atoms): 285 to 844 s each on 16 vCPUs (AMD EPYC, Intel Xeon).", "melt and quench of the film with PET-MAD, 16 runs (147 atoms): 1,619 to 2,814 s each on 4 vCPUs (AMD EPYC).", "relaxation of the sheet on the film with PET-MAD and D3, 16 runs (183 atoms): 581 to 711 s each on 4 vCPUs (AMD EPYC).", "r²SCAN+rVV10 relaxation of the stack in our DFT code, 16 runs (183 atoms): 52 to 337 s each on 16 vCPUs (AMD EPYC, Intel Xeon)."]}